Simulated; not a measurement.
{"fragment": "Al(C2H5)Cl2", "formula": "AlC2H5Cl2", "face": "θ-CuAl₂(001)", "about": "Part of a network of reactions for the thermal atomic layer deposition of CuAl2 on itself. The slab was cut from the crystal at rev-vdW-DF2's lattice (a = 6.044, c = 4.870 Å), and is 7.1 Å thick, with its lowest 55% of atoms held and Al outermost. In rev-vdW-DF2 it had the lowest surface energy of 29 endings of 9 low-index faces that aren't polar, each in its smallest cell, at chemical potentials midway between those of the film's equilibria with its two neighbouring solids. In rev-vdW-DF2's tests of this slab with Cl, CO and an adatom, a finer k-mesh than the energies' moved an energy of adsorption by up to 0.07 eV (5.8%), a wider cell (where the site was the same) by 0.02 eV (1.8%), and more held layers by 0.10 eV (8.0%), where the percentages are of those energies' mean size. The film is taken to be this form of the crystal, though it may grow in another, or be amorphous.", "method": "Plane-wave PAW DFT. rev-vdW-DF2 made the structures and vibrations, from starts that learned potentials proposed, and r²SCAN+rVV10, optB88-vdW and RPBE are single points on those structures. optB88-vdW is close kin to rev-vdW-DF2, so their agreement shows little, and RPBE has no dispersion, so it binds large fragments too weakly. A star marks what is adsorbed. Each fragment is alone in its cell on a clean face, where a film that grows is crowded and rough. Energies are electronic, with no zero-point energy unless they say so. The slab is Al64Cu24, with its lowest 48 atoms held, in a cell of 1.46 nm² by 25 Å, with a dipole correction. Its k-mesh is 3×3 for structures and 3×3 for energies, which are extrapolated from a Gaussian smearing of 0.2 eV. Each energy had a search for lower electronic states. rev-vdW-DF2's also tested for a magnet, and the other methods have spin only where it found one. Free molecules and solids were relaxed in rev-vdW-DF2 too, in cells and meshes of their own, and each method has one cutoff for them and the slab. Atoms count as bonded within 1.22 times the sum of their covalent radii plus 0.1 Å, and hollows of different stacking aren't told apart. Wavenumbers are with the slab held still, so by the reduced mass the stretch of a bond to one of its atoms is too low, by up to about half where that atom is much the lighter.", "search": "The learned potential PET-MAD relaxed 112 starts, which were made by docking it at random sites. It then tried 96 changes to the lowest. Another learned potential relaxed 144 more starts. DFT relaxed 5 of the proposed structures.", "known_errors": ["Against 9 binding energies of H, O and small molecules on Ru, Rh and Ir, derived from measurements, the mean absolute error was 0.33 eV (29% of the mean size) in rev-vdW-DF2, 0.49 (43%) in r²SCAN+rVV10, 0.33 (29%) in optB88-vdW and 0.29 (25%) in RPBE. In rev-vdW-DF2, all of them were too strong. RPBE's error is mostly that of NH₃ and two alkanes, which it binds too weakly or not at all. In rev-vdW-DF2, 7 differences between them of over 0.2 eV (0.61 on average) were 25% off, and 100% had the right sign. So rev-vdW-DF2 missed our pass mark (0.2 eV and 25%, with differences under 50% off and 85% right in sign). Trends between faces are barely tested. No measured case had a halogen, a precursor or a large ligand, or was on Mo or a compound.", "In all 26 whole reactions that were checked against tabulated enthalpies (of metal halides, carbonyls and RuO₄), all four methods put the way from the gaseous precursor to the film too far uphill, by a mean 1.6 to 1.9 eV a molecule (47% to 57% of the mean size). Their spread doesn't show this error, and how it's shared among the steps is unknown.", "A random 75 early fragments were searched again, about three times as hard and from another seed. In rev-vdW-DF2 that found a state over 0.1 eV lower (3% of a mean formation energy) in 6 of them, by at most 0.8 eV. The larger ones among them had had about 50 to 65 starts on PET-MAD, where later ones have 112."], "first_starts_that_became_something_else_on_PET-MAD": {"Al(C2H5)Cl* + Cl*": 3, "AlCl2* + C2H5*": 1}, "adsorption_energy_eV": {"reaction": "Al(C2H5)Cl2(g) → Al(C2H5)Cl2*", "rev-vdW-DF2": -1.7, "r²SCAN+rVV10": -1.8, "optB88-vdW": -1.77, "RPBE": -0.84, "range": "0.96 eV, 63% of their mean size (0.10 eV without RPBE)", "signs": "agree"}, "formation_energy_eV": {"reaction": "Al(solid) + 2 CH4(g) + 2 HCl(g) → Al(C2H5)Cl2* + 2.5 H2(g)", "rev-vdW-DF2": -2.45, "r²SCAN+rVV10": -2.47, "optB88-vdW": -2.78, "RPBE": -1.34, "range": "1.44 eV, 64% of their mean size (0.33 eV without RPBE)", "signs": "agree"}, "desorption": {"about": "Whole, by detailed balance with an ideal gas, assuming that every collision sticks with no barrier, on 15 sites a nm². It may react sooner. The adsorbate's atoms vibrate harmonically on a rigid slab, with imaginary modes and those under 50 cm⁻¹ raised to that, which understates the entropy of what is loosely bound.", "°C": [200, 300, 400], "rev-vdW-DF2_zero_point_change_on_adsorbing_eV": 0.01, "free_energy_of_adsorption_at_10_Pa_eV": {"rev-vdW-DF2": [-0.36, -0.09, 0.18], "r²SCAN+rVV10": [-0.46, -0.19, 0.07], "optB88-vdW": [-0.43, -0.16, 0.11], "RPBE": [0.5, 0.77, 1.03]}, "log10_rate_constant_per_s": {"rev-vdW-DF2": [0.1, 3.0, 5.1], "r²SCAN+rVV10": [-1.1, 2.1, 4.3], "optB88-vdW": [-0.7, 2.4, 4.6], "RPBE": [9.2, 10.5, 11.5], "range": [10.3, 8.4, 7.2], "range_without_RPBE": [1.2, 0.9, 0.8]}}, "in_rev-vdW-DF2": {"bonded": "Al to 2 Al; Cl to 1 Al (×2)", "bonds_to_the_slab_Å": {"Al1–Al(s)": [2.61, 3.06], "Cl9–Al(s)": [2.46], "Cl10–Al(s)": [2.42]}, "own_bonds_Å": {"Al1–C2": 1.97, "C2–C5": 1.54, "Al1–Cl9": 2.28, "Al1–Cl10": 2.3}, "bader_charge_e": "not given, as its basins were doubtful", "work_function_eV": {"clean": 4.06, "with_it": 4.14}, "largest_move_of_a_slab_atom_Å": 0.32, "wavenumbers_cm-1": "21 53 55 65 79 100 128 145 158 202 231 244 325 358 597 609 899 931 980 1163 1210 1361 1392 1439 1453 2914 2919 2954 2971 2978", "poses_and_their_eV_above_it_on_the_structures_mesh": [["Al to 2 Al; Cl to 1 Al (×2)", 0.0], ["Al to 1 Al; Cl to 1 Al (×2)", 0.0], ["Al to 2 Al; Cl to 1 Al (×2)", 0.02], ["Al to 1 Al; Cl to 1 Al (×2)", 0.02], ["Al to 4 Al and 1 Cu; Cl to 1 Al (×2)", 0.19]], "structure_Å": "Al1 0.00 0.00 2.41; C2 1.27 -0.10 3.91; H3 1.62 -1.14 3.99; H4 0.71 0.11 4.84; C5 2.46 0.86 3.76; H6 3.14 0.81 4.62; H7 3.05 0.63 2.86; H8 2.13 1.91 3.67; Cl9 -1.75 -1.45 2.59; Cl10 -1.20 1.96 2.56; Al(s) 0.75 -0.36 -0.07; Al(s) -1.24 1.65 0.16; Al(s) -2.22 -1.58 0.19"}, "run_times": ["a search for a fragment's poses with the learned potential PET-MAD (98 atoms): 608 s on 16 vCPUs (AMD EPYC).", "relaxations with a learned potential, and not DFT (98 atoms): 28 s on one shared H100.", "rev-vdW-DF2 relaxation of a slab, 6 runs (88 to 98 atoms): 45 to 365 s each on 16 vCPUs (AMD EPYC, Intel Xeon).", "rev-vdW-DF2 single point on a slab, with a search for lower electronic states, 4 runs (88 to 98 atoms): 29 to 264 s each on 16 vCPUs (AMD EPYC).", "r²SCAN+rVV10 single point on a slab, with a search for lower electronic states, 2 runs (88 to 98 atoms): 112 to 229 s each on 16 vCPUs (AMD EPYC).", "optB88-vdW single point on a slab, with a search for lower electronic states, 2 runs (88 to 98 atoms): 32 to 52 s each on 16 vCPUs (AMD EPYC).", "RPBE single point on a slab, with a search for lower electronic states, 2 runs (88 to 98 atoms): 33 to 34 s each on 16 vCPUs (AMD EPYC).", "rev-vdW-DF2 force constants of an adsorbate by finite differences in the DFT code, 2 runs (98 atoms): 686 to 915 s each on 16 vCPUs (AMD EPYC)."]}